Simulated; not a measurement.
{"formula": "Mg3In2Sn", "space_group": "Cmmm", "property": "relaxed structure and formation energy", "method": {"name": "r²SCAN", "program": "dft", "known_error": "On alloys and other crystals with few anions or none in our tests, it missed measured formation enthalpies by 0.05 eV per atom and volumes by 1.5% on average. Its competing phases and elements may have used any of our builds. Put on one zero, their energies agreed within 0.13 meV per atom in nine of ten, but about one magnetic run in fifty ended in another state."}, "notes": ["The values with spin–orbit coupling rest on a further run, with no atom moved. All the others leave it out.", "The hull is built from a list of measured and predicted phases of these elements, in the same method. Most of those were relaxed by a learned potential and then loosely by DFT, which in a few left the potential's cell as it was.", "The states at the Fermi level are averaged over about 0.1 eV.", "A label such as Mg1 counts that element's sites, in the structure's order.", "The formation energy is relative to hcp Mg, tetragonal In and grey Sn.", "r²SCAN puts grey tin, the reference for Sn, about 0.1 eV per atom too far below white tin, the metal (against the real difference in Mehl et al., arXiv:2010.07168). So a metal's formation energy can be about 0.1 eV too high for each Sn atom, as our fit to measured intermetallics also finds, with a wide scatter. That changes its energy above the hull only where elemental Sn is a competing phase."], "values": {"formation_energy_eV_per_atom": -0.087, "energy_above_hull_meV_per_atom": 96, "cohesive_energy_eV_per_atom": 2.29, "band_gap_eV": 0.0, "states_at_fermi_level_per_eV_per_atom": 0.36, "unenhanced_sommerfeld_coefficient_mJ_per_K2_per_mol_of_atoms": 0.85, "density_g_per_cm3": 5.0, "volume_Å3_per_atom": 23.33, "magnetic_order": "none", "formation_energy_with_spin_orbit_eV_per_atom": -0.088, "band_gap_with_spin_orbit_eV": 0.0, "states_at_fermi_level_with_spin_orbit_per_eV_per_atom": 0.36, "dimensions_of_bonding": 3, "is_polar": false, "nearest_neighbours_Å": {"Mg–Sn": 3.07, "Mg–In": 3.11}, "neighbours": {"Mg1": "4 Sn at 3.13 Å, 4 In at 3.22 Å and 6 Mg (2 at 3.30 and 4 at 3.71 Å)", "Mg2": "2 Sn at 3.07 Å, 6 In (2 at 3.11 and 4 at 3.13 Å) and 4 Mg (2 at 3.30 and 2 at 3.71 Å)", "In": "8 Mg (2 at 3.11, 4 at 3.13 and 2 at 3.22 Å) and 4 In (2 at 3.30 and 2 at 3.62 Å)", "Sn": "8 Mg (4 at 3.07 and 4 at 3.13 Å) and 2 Sn at 3.30 Å"}, "shortest_distances_of_other_pairs_Å": {"In–Sn": 3.83}, "lowest_mixture_of_other_formulas": [{"formula": "Mg2Sn", "space_group": "Fm-3m", "share_of_atoms": 0.5, "formation_energy_eV_per_atom": -0.26, "structure_is_from": "the Materials Project"}, {"formula": "Mg2In5", "space_group": "P4/mbm", "share_of_atoms": 0.333, "formation_energy_eV_per_atom": -0.096, "structure_is_by_analogy": true}, {"formula": "Mg3In4", "space_group": "Cmmm", "share_of_atoms": 0.167, "formation_energy_eV_per_atom": -0.123, "structure_is_by_analogy": true}], "energy_above_that_mixture_meV_per_atom": 96}, "structure": {"cell": {"a": 5.315, "b": 15.973, "c": 3.298}, "sites": [["Mg", "2a", 0, 0, 0], ["Mg", "4i", 0, 0.3379, 0], ["In", "4j", 0, 0.173, 0.5], ["Sn", "2c", 0.5, 0, 0.5]], "relaxed_in": "r²SCAN", "before_relaxation": {"source": "a calculated one from the Alexandria database", "space_group": "Cmmm", "cell": {"a": 5.352, "b": 15.894, "c": 3.387}, "sites": [["Mg", "2a", 0, 0, 0], ["Mg", "4i", 0, 0.3374, 0], ["In", "4j", 0, 0.1687, 0.5], ["Sn", "2c", 0.5, 0, 0.5]]}}, "notes_on_the_results": {"notes": ["DFT reaches this structure both by itself and after a learned potential has taken the relaxation's first steps. No distortion of lower symmetry was looked for, except any that an order of spins or orbitals brings, so the crystal may be unstable against one.", "Another structure of this formula, one from Alexandria in space group P4/mmm, lies 27 meV per atom below the crystal. That structure has a formation energy of −0.114 eV per atom and 23.0 Å³ per atom, and is listed with 6 atoms in its primitive cell. On its own mesh of k-points, that structure's gap is zero in r²SCAN.", "No moments survive from a start with parallel spins."]}, "run_times": {"relaxation_and_ground_state": ["The learned potential PET-MAD, first guess at the structure, which DFT may not use (6 atoms): 12 s on 4 vCPUs (AMD EPYC).", "r²SCAN single point, 5 runs (6 atoms): from 12 s (60 k-points, spin-polarised) to 24 s (280 k-points, spin-polarised, light settings) on 4 vCPUs (Intel Xeon), summing to 89 s.", "r²SCAN relaxation, 2 runs (6 atoms): 22 s (96 k-points, 6 steps) and 63 s (288 k-points, 9 steps) on 4 vCPUs (Intel Xeon).", "r²SCAN relaxation (6 atoms, 640 k-points, 6 steps): 10 s on 16 vCPUs (AMD EPYC).", "r²SCAN single point with band energies (6 atoms, 336 k-points, bands at 254 k-points): 7 s on 16 vCPUs (AMD EPYC).", "r²SCAN single point with density of states (6 atoms, 140 k-points, 1,120-point k-mesh for the density of states): 17 s on 4 vCPUs (Intel Xeon).", "r²SCAN+SOC single point with density of states (6 atoms, 140 k-points, 1,120-point k-mesh for the density of states): 16 s on 16 vCPUs (AMD EPYC).", "Together these used 22 vCPU-minutes."]}}